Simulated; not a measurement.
{"formula": "Ca2AlNbO6", "space_group": "P2_1/c", "property": "cell", "units": {"volume": "Å³ per atom", "a": "Å", "b": "Å", "c": "Å", "β": "degrees"}, "notes": ["A calculated cell leaves out zero-point and thermal expansion, unless its method names them.", "The starting structure is a calculated one from the Open Quantum Materials Database, with 20 atoms in the primitive cell.", "A method without structure_from relaxed the crystal itself. Its time sums all of its runs on this crystal, with any search of magnetic orders. A method with structure_from starts from that ground state, whose runs its time leaves out, and so does one with relaxed_again_from, which then relaxes the crystal by its own method. Runs on elements and free atoms, which many crystals share, are mostly left out too. Machines differ, so like runs' times can differ severalfold. K-points are counted before symmetry."], "calculated": {"the local density approximation": [{"method": "LDA", "program": "dft", "values": {"volume": 10.65, "a": 5.284, "b": 5.371, "c": 9.169, "β": 125.01}, "vCPU_hours": 0.15, "longest_run": "LDA single point (20 atoms, 48 k-points, spin-polarised): 27 s on 4 vCPUs (Intel Xeon)"}], "GGAs": [{"method": "BLYP", "program": "dft", "values": {"volume": 11.6, "a": 5.437, "b": 5.521, "c": 9.438, "β": 125.05}, "vCPU_hours": 0.19, "longest_run": "BLYP relaxation (20 atoms, 36 k-points, 8 steps): 58 s on 4 vCPUs (Intel Xeon)"}, {"method": "PBE", "program": "dft", "values": {"volume": 11.33, "a": 5.398, "b": 5.474, "c": 9.369, "β": 125.06}, "vCPU_hours": 0.1, "longest_run": "PBE single point (20 atoms, 200 k-points): 23 s on 4 vCPUs (Intel Xeon)"}, {"method": "PBEsol", "program": "dft", "values": {"volume": 10.98, "a": 5.34, "b": 5.419, "c": 9.268, "β": 125.04}, "vCPU_hours": 0.12, "longest_run": "PBEsol single point (20 atoms, 36 k-points, spin-polarised): 25 s on 4 vCPUs (Intel Xeon)"}, {"method": "revPBE", "program": "dft", "values": {"volume": 11.56, "a": 5.435, "b": 5.508, "c": 9.434, "β": 125.07}, "vCPU_hours": 0.17, "longest_run": "revPBE relaxation (20 atoms, 36 k-points, 8 steps): 68 s on 4 vCPUs (Intel Xeon)"}, {"method": "RPBE", "program": "dft", "values": {"volume": 11.64, "a": 5.448, "b": 5.52, "c": 9.456, "β": 125.08}, "vCPU_hours": 0.12, "longest_run": "RPBE single point (20 atoms, 36 k-points, spin-polarised): 24 s on 4 vCPUs (Intel Xeon)"}], "GGAs with dispersion forces": [{"method": "PBE+D3", "program": "dft", "values": {"volume": 11.09, "a": 5.36, "b": 5.435, "c": 9.301, "β": 125.05}, "vCPU_hours": 0.15, "longest_run": "PBE+D3 relaxation (20 atoms, 36 k-points, 7 steps): 45 s on 4 vCPUs (Intel Xeon)"}, {"method": "revPBE+D3", "program": "dft", "values": {"volume": 11.08, "a": 5.36, "b": 5.431, "c": 9.303, "β": 125.06}, "vCPU_hours": 0.092, "longest_run": "revPBE+D3 relaxation (20 atoms, 36 k-points, 6 steps): 20 s on 4 vCPUs (AMD EPYC)"}], "meta-GGAs": [{"method": "r²SCAN", "program": "dft", "values": {"volume": 11.06, "a": 5.36, "b": 5.425, "c": 9.296, "β": 125.08}, "vCPU_hours": 0.18, "longest_run": "r²SCAN single point (20 atoms, 36 k-points, spin-polarised): 41 s on 4 vCPUs (Intel Xeon)"}, {"method": "r²SCAN+D3", "program": "dft", "values": {"volume": 10.95, "a": 5.342, "b": 5.408, "c": 9.266, "β": 125.07}, "vCPU_hours": 0.2, "longest_run": "r²SCAN+D3 single point (20 atoms, 36 k-points, spin-polarised): 40 s on 4 vCPUs (Intel Xeon)"}, {"method": "r²SCAN+D4", "program": "dft", "values": {"volume": 10.99, "a": 5.348, "b": 5.414, "c": 9.277, "β": 125.08}, "vCPU_hours": 0.21, "longest_run": "r²SCAN+D4 single point (20 atoms, 36 k-points, spin-polarised): 42 s on 4 vCPUs (Intel Xeon)"}, {"method": "r²SCAN+rVV10", "program": "dft", "values": {"volume": 10.98, "a": 5.347, "b": 5.412, "c": 9.275, "β": 125.08}, "vCPU_hours": 0.36, "longest_run": "r²SCAN+rVV10 single point (20 atoms, 36 k-points, spin-polarised): 58 s on 4 vCPUs (Intel Xeon)"}], "hybrid functionals": [{"method": "B3LYP", "program": "dft", "values": {"volume": 11.26, "a": 5.389, "b": 5.463, "c": 9.348, "β": 125.07}, "vCPU_hours": 1.5, "longest_run": "B3LYP relaxation (20 atoms, 18 k-points, 6 steps): 2.6 min on 16 vCPUs (Intel Xeon)"}, {"method": "HSE06", "program": "dft", "values": {"volume": 11.02, "a": 5.353, "b": 5.417, "c": 9.287, "β": 125.09}, "vCPU_hours": 1.0, "longest_run": "HSE06 relaxation (20 atoms, 18 k-points, 5 steps): 2.3 min on 16 vCPUs (Intel Xeon)"}, {"method": "HSE06+D3", "program": "dft", "values": {"volume": 10.74, "a": 5.307, "b": 5.372, "c": 9.206, "β": 125.07}, "vCPU_hours": 1.3, "longest_run": "HSE06+D3 relaxation (20 atoms, 18 k-points, 5 steps): 2.5 min on 16 vCPUs (Intel Xeon)"}, {"method": "HSEsol", "program": "dft", "values": {"volume": 10.78, "a": 5.313, "b": 5.381, "c": 9.217, "β": 125.07}, "vCPU_hours": 1.3, "longest_run": "HSEsol relaxation (20 atoms, 18 k-points, 5 steps): 2.5 min on 16 vCPUs (AMD EPYC)"}, {"method": "PBE0", "program": "dft", "values": {"volume": 11.02, "a": 5.353, "b": 5.417, "c": 9.286, "β": 125.09}, "vCPU_hours": 1.5, "longest_run": "PBE0 relaxation (20 atoms, 18 k-points, 5 steps): 2.6 min on 16 vCPUs (AMD EPYC)"}, {"method": "r²SCAN0", "program": "dft", "values": {"volume": 10.88, "a": 5.333, "b": 5.392, "c": 9.248, "β": 125.09}, "vCPU_hours": 0.84, "longest_run": "r²SCAN0 relaxation (20 atoms, 18 k-points, 5 steps): 87 s on 16 vCPUs (AMD EPYC)"}, {"method": "r²SCANh", "program": "dft", "values": {"volume": 10.99, "a": 5.349, "b": 5.412, "c": 9.277, "β": 125.08}, "vCPU_hours": 1.6, "longest_run": "r²SCANh relaxation (20 atoms, 18 k-points, 4 steps): 4.5 min on 16 vCPUs (AMD EPYC)"}]}}